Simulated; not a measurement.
{"formula": "Sr2InSbS5", "space_group": "Cmc2_1", "property": "electric field gradients and quadrupole couplings", "method": {"name": "r²SCAN+rVV10", "program": "dft", "known_error": "In our tests on 74 crystals, 83 quadrupole couplings of various elements lay typically 10% from the measured ones, and within 25% four times in five, though small ones can be far off."}, "notes": ["The gradients are for atoms at rest. Vzz is the tensor's principal value of largest size. A coupling is the size of eQVzz/h, for the isotope's tabulated quadrupole moment Q (Stone, IAEA, INDC(NDS)-0833, 2021). A site's number counts its element's sites in the structure's order.", "Spin–orbit coupling is left out, which can move the gradients at and beside In and Sb. In our tests it moved some heavy elements' by next to nothing, and Bi's in Bi₂Se₃ by over half.", "The remaining notes are on the crystal's structure and ground state.", "The gap in r²SCAN+rVV10 is typically 20 to 30% too narrow, by our tests."], "caution": "Some of these results are doubtful; see the notes after them.", "values": {"sites": {"Sr1": {"Vzz_1e21_V_per_m2": -4.21, "asymmetry": 0.1, "isotope": "87Sr", "quadrupole_coupling_size_MHz": 31.1, "highest_NQR_line_MHz": 5.18}, "Sr2": {"Vzz_1e21_V_per_m2": 2.29, "asymmetry": 0.95, "isotope": "87Sr", "quadrupole_coupling_size_MHz": 16.9, "highest_NQR_line_MHz": 2.6}, "In": {"Vzz_1e21_V_per_m2": 8.31, "asymmetry": 0.68, "isotope": "115In", "quadrupole_coupling_size_MHz": 155, "highest_NQR_line_MHz": 24.9}, "Sb": {"Vzz_1e21_V_per_m2": -14.8, "asymmetry": 0.05, "Vzz_axis": "along b (towards a neighbouring S)", "isotope": "121Sb", "quadrupole_coupling_size_MHz": 195, "highest_NQR_line_MHz": 58.3}, "S1": {"Vzz_1e21_V_per_m2": -8.48, "asymmetry": 0.95, "isotope": "33S", "quadrupole_coupling_size_MHz": 14.2, "highest_NQR_line_MHz": 8.11}, "S2": {"Vzz_1e21_V_per_m2": -9.16, "asymmetry": 0.47, "isotope": "33S", "quadrupole_coupling_size_MHz": 15.4, "highest_NQR_line_MHz": 7.97}, "S3": {"Vzz_1e21_V_per_m2": 3.29, "asymmetry": 0.44, "isotope": "33S", "quadrupole_coupling_size_MHz": 5.52, "highest_NQR_line_MHz": 2.84}, "S4": {"Vzz_1e21_V_per_m2": 10.7, "asymmetry": 0.23, "isotope": "33S", "quadrupole_coupling_size_MHz": 18.0, "highest_NQR_line_MHz": 9.08}, "S5": {"Vzz_1e21_V_per_m2": 9.17, "asymmetry": 0.03, "isotope": "33S", "quadrupole_coupling_size_MHz": 15.4, "highest_NQR_line_MHz": 7.69}}}, "structure": {"cell": {"a": 4.04, "b": 17.689, "c": 12.366}, "sites": [["Sr", "4a", 0, 0.1104, 0], ["Sr", "4a", 0, 0.1297, 0.377], ["In", "4a", 0, 0.4433, 0.2373], ["Sb", "4a", 0, 0.2195, 0.6628], ["S", "4a", 0, 0.0429, 0.624], ["S", "4a", 0, 0.2806, 0.0179], ["S", "4a", 0, 0.3125, 0.323], ["S", "4a", 0, 0.3585, 0.6849], ["S", "4a", 0, 0.4942, 0.9111]], "relaxed_in": "r²SCAN+rVV10", "starting_structure": "a calculated one from the Alexandria database"}, "ground_state": {"method": "r²SCAN+rVV10", "program": "dft", "energy_above_hull_meV_per_atom": 14, "magnetic_order": "none"}, "notes_on_the_results": {"notes": ["Among the atoms of Sb, Vzz lies along 2 different directions.", "By Löwdin's projections, Sb's p orbital along the axis of Vzz holds 0.79 electrons, and the two across it 0.74 each on average. These counts move charge from anions to cations, so they compare only between sites with like neighbours, and to about 0.03 electron. In our tests an imbalance of under 0.2 electron followed the gradient poorly.", "Where the asymmetry is near 1, Vzz's sign and axis say little."]}, "run_times": {"this_property": ["r²SCAN+rVV10 single point with electric field gradients (18 atoms, 120 k-points): 21 s on 16 vCPUs (AMD EPYC).", "r²SCAN+rVV10 single point (18 atoms, 120 k-points): 24 s on 16 vCPUs (AMD EPYC).", "Together these used 12 vCPU-minutes."]}}